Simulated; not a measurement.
{"formula": "YScAuZn", "space_group": "F-43m", "property": "plasma frequency and Fermi velocity", "method": {"name": "r²SCAN", "program": "The DFT code and BoltzTraP2 26.3.1", "known_error": "In our tests on 28 metals, its plasma frequencies missed the measured ones by 13% in the median and were mostly too high, most of all in the magnets Fe and FeSn, at 1.7 and 2.6 times the measured."}, "notes": ["BoltzTraP2 interpolated the bands from 220 irreducible k-points. The sums over the Fermi surface are at 300 K, without spin–orbit coupling. The plasma frequency is Drude's, unscreened. All electrons are taken to have one mean free path λ, which isn't calculated. Correlations that make electrons heavier are left out."], "values": {"plasma_frequency_eV": 4.79, "rms_fermi_velocity_1e5_m_per_s": 5.37, "resistivity_times_mean_free_path_1e-16_ohm_m2": 12.0}, "structure": {"cell": {"a": 6.948}, "sites": [["Y", "4a", 0, 0, 0], ["Sc", "4b", 0.5, 0.5, 0.5], ["Au", "4c", 0.25, 0.25, 0.25], ["Zn", "4d", 0.75, 0.75, 0.75]], "relaxed_in": "r²SCAN", "starting_structure": "a calculated one from the Alexandria database"}, "ground_state": {"method": "r²SCAN", "program": "dft", "energy_above_hull_meV_per_atom": 65, "magnetic_order": "none"}, "notes_on_the_results": {"notes": ["On their own k-mesh, these sums have 0.64 states per eV and atom at the Fermi level."]}, "run_times": {"this_property": ["r²SCAN single point with band energies, 5 runs (4 atoms, 8×8×8 k-mesh): from 7 s (bands at 45 k-points) to 18 s (bands at 320 k-points) on 4 vCPUs (AMD EPYC), summing to 61 s.", "BoltzTraP2, band interpolation and Boltzmann transport, 3 runs (4 atoms, 4 bands): from 6 s (45 irreducible k-points) to 7 s (220 irreducible k-points) on 4 vCPUs (Intel Xeon), summing to 20 s.", "Together these used 5.4 vCPU-minutes."]}}